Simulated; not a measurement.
{"formula": "Y2In", "space_group": "Cmcm", "property": "magnetic ground state among collinear orders", "method": {"name": "r²SCAN", "program": "dft", "known_error": "On metals with no moment on V to Ni or in an f shell in our tests, it told rightly whether a magnet has a net moment or is an antiferromagnet in 4 of 7, gave moments to 7 of 18 that have no magnetic order, and made weak magnets' moments several times too large. Its competing phases and elements may have used any of our builds. Put on one zero, their energies agreed within 0.13 meV per atom in nine of ten, but about one magnetic run in fifty ended in another state."}, "values": {"magnetic_order": "none", "kind_of_order_is_decided_in_this_method": true, "net_moment_μB_per_formula_unit": 0.0}, "structure": {"cell": {"a": 3.914, "b": 16.717, "c": 5.272}, "sites": [["Y", "4c", 0, 0.0791, 0.25], ["Y", "4c", 0, 0.7684, 0.25], ["In", "4c", 0, 0.4173, 0.25]], "relaxed_in": "r²SCAN", "starting_structure": "a calculated one from the Alexandria database"}, "ground_state": {"method": "r²SCAN", "program": "dft", "energy_above_hull_meV_per_atom": 66}, "notes_on_the_results": {"notes": ["The crystal lies 66 meV per atom above another structure of this formula, a measured one (COD 1539401) in space group P6_3/mmc.", "No lower state came from starting with parallel or opposed spins."]}}